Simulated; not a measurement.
{"formula": "CuCoTeO6", "space_group": "Pc", "property": "Bader charges", "method": {"name": "r²SCAN+U (U = 3 eV on Cu and 2.3 eV on Co), with Bader's analysis of the density", "program": "our DFT code", "known_error": "In our tests on over 100 crystals, our DFT code's and VASP's mean charges of an element differed by 0.01 e in the median, and by about 0.3 e at most, in perchlorates, where our DFT code's match a calculation with all the electrons."}, "notes": ["A Bader charge is not an oxidation state: in a salt it's usually smaller, and in an alloy it also counts how the atoms share the space.", "Our own script averages the atoms' charges, and gives any maximum of the density on a bond between two like atoms of a non-metal or metalloid to those atoms.", "The values leave out spin–orbit coupling.", "The remaining notes are on the crystal's structure and ground state.", "In our tests on ten oxides and oxychlorides of divalent Cu, the gap in r²SCAN with a U missed measured ones by 0.4 eV on average, and was from 1.0 too narrow to 0.4 too wide.", "r²SCAN+U can choose the wrong magnetic order, or give one to a crystal that really has none.", "Where Cu is beyond divalent, the gap and the moments can be false: r²SCAN with a U gave both to LaCuO₃, whose films are paramagnetic metals (Wang et al., arXiv:2504.07369, 2025)."], "caution": "The crystal's structure or ground state is in some doubt; see the notes after the results.", "structure": {"cell": {"a": 4.483, "b": 4.499, "c": 9.971, "beta": 116.65}, "sites": [["Cu", "2a", 0, 0.2505, 0], ["Co", "2a", 0.3321, 0.2498, 0.3322], ["Te", "2a", 0.6651, 0.2497, 0.6665], ["O", "2a", 0.0247, 0.0516, 0.8297], ["O", "2a", 0.3017, 0.4363, 0.498], ["O", "2a", 0.3648, 0.0586, 0.169], ["O", "2a", 0.6257, 0.4419, 0.83], ["O", "2a", 0.6877, 0.0587, 0.4983], ["O", "2a", 0.9697, 0.4421, 0.1691]], "relaxed_in": "r²SCAN+U (U = 3 eV on Cu and 2.3 eV on Co)", "starting_structure": "a calculated one from the Alexandria database"}, "values": {"mean_charges_e": {"Cu": 1.54, "Co": 1.65, "Te": 3.44, "O": -1.1}, "mean_basin_volumes_Å3": {"Cu": 7.4, "Co": 7.2, "Te": 8.6, "O": 11.1}}, "ground_state": {"method": "r²SCAN+U", "program": "our DFT code", "energy_above_hull_meV_per_atom": 52, "magnetic_order": "antiferromagnetic"}, "notes_on_the_results": {"notes": ["The remaining notes are on the crystal's structure and ground state.", "The crystal's structure is within 0.1 Å of space group P4_2nm.", "The crystal's relaxation began in space group P4_2nm with 18 atoms in the primitive cell, and didn't keep that symmetry.", "Against the structure on which the magnetic orders were first compared, the lowest one's relaxation strains the crystal by up to 1.1% and shifts atoms by up to 0.11 Å."]}, "run_times": {"this_property": ["Our DFT code, r²SCAN+U single point with Bader charges (36 atoms, 108 k-points, spin-polarised): 2.5 min on 16 vCPUs (AMD EPYC)."]}}